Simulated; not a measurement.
{"formula": "Li2AgUCl8", "space_group": "P-1", "property": "magnetic ground state among collinear orders", "method": {"name": "r²SCAN+U (U = 1 eV on uranium)", "program": "dft", "known_error": "On oxides and halides of Ce and uranium we have tested it on only two measured magnets, which are too few to give its error."}, "notes": ["The moments are spins alone, and a site's is that within a sphere whose radius is about 0.4 of its atom's shortest bond.", "A label such as Cl1 counts that element's sites, in the structure's order.", "The values with spin–orbit coupling rest on a further run, with no atom moved and the spins started along c. All the others leave it out. A small change in an actinide's spin doesn't show that the coupling matters little.", "The moments on uranium are the spins alone, without the orbital moment, which opposes the spin and is usually as large or larger. The real moments on uranium, and their order, may be quite different, or they may vanish.", "In our tests on UO₂, CeO₂ and CeF₃, the gap in r²SCAN+U was about 1 to 3 eV too narrow (against the measured gaps in Chen and Kaltsoyannis, J. Phys. Chem. C 126, 11426, 2022; Lukens et al., Chemical Science, 2023; and Itoh et al., Journal of Luminescence, 2009).", "With spin–orbit coupling a gap in r²SCAN+U is usually too narrow, so it needn't be nearer the real one than the gap without."], "caution": "Some of these results are doubtful; see the notes after them.", "structure": {"cell": {"a": 6.388, "b": 6.735, "c": 8.694, "alpha": 70.02, "beta": 86.6, "gamma": 71.88}, "sites": [["Li", "2i", 0.4396, 0.3639, 0.1661], ["Ag", "1a", 0, 0, 0], ["U", "1b", 0, 0, 0.5], ["Cl", "2i", 0.0868, 0.223, 0.6515], ["Cl", "2i", 0.1043, 0.248, 0.2272], ["Cl", "2i", 0.3762, 0.7458, 0.045], ["Cl", "2i", 0.3957, 0.7432, 0.5584]], "relaxed_in": "r²SCAN+U (U = 1 eV on uranium)", "starting_structure": "a calculated one from the Alexandria database"}, "values": {"magnetic_order": "ferromagnetic", "kind_of_order_is_decided_in_this_method": false, "net_moment_μB_per_formula_unit": 1.0, "magnetisation_T": 0.035, "site_moments_μB": {"U": 1.13, "Cl1": -0.05, "Cl2": -0.03, "Cl4": -0.04}, "with_spin_orbit": {"sizes_of_spin_moments_μB": {"U": 1.02}, "net_spin_moment_μB_per_formula_unit": 0.93}, "without_it_on_the_same_k_points": {"sizes_of_spin_moments_μB": {"U": 1.13}, "net_spin_moment_μB_per_formula_unit": 1.0}}, "ground_state": {"method": "r²SCAN+U", "program": "dft", "energy_above_hull_meV_per_atom": 45}, "notes_on_the_results": {"notes": ["The lowest orders that were compared lie within 1 meV per magnetic atom of each other, so in this method the crystal would order only below about 10 K, if at all, unless other pairs of spins couple more strongly.", "The magnetic order is undecided, since the lowest states are too close to rank with confidence. One of them has opposed spins and no net moment, and the values are for another.", "This is the lowest state found from nine collinear starts. With the full k-points, and relaxed only where that promised a gain, the best other state, in which the share of U–U pairs that are opposed is all at 6.39 Å, none at 6.74 Å and none at 8.69 Å, lies within 0.1 meV per U of it.", "The electrons with a U may settle in several states, and this is the lowest that a search found in this cell."]}}